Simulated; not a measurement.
{"formula": "Sr3(BO3)2", "space_group": "Pnnm", "property": "orbital make-up of the electronic states", "method": {"name": "r²SCAN, with Löwdin's projections of the states", "program": "our DFT code", "known_error": "In our tests on 61 crystals, our DFT code and VASP agreed within 0.05 eV on a centre and 1 point on a share nine times in ten, but another choice of orbitals often changes a share by 10 to 60% of itself, and typically moves a centre by 0.1 eV, or by 0.3 for an early metal's d and 0.7 for a metal's p."}, "notes": ["Our DFT code projects the states on free atoms' orbitals, made orthogonal by Löwdin's method, and our own script averages over energy, so counts and shares are approximate.", "A shell's centre is the mean energy of the middle 80% of its filled states, over all its element's atoms, and its marks are the means around their 10% and 90% points. Its count includes its share of the bonds, so a formally empty shell has one too.", "What a shell has below the lowest energy that is counted, as in the 2s bands of N, O and F, is left out, so its count can be short.", "Energies are from the valence-band top, and states are counted down to −12 eV. A shell may have gaps between its marks, so its centre is a mean and needn't be a level. Weight in a distant band can pull a mark far out, and the centre too.", "The shares of the highest filled and the lowest empty state are means over any states that are degenerate with them. Those within 0.3 eV can differ, since a flatter band nearby can outweigh that state.", "The empty d shell of Sr is projected on for the shares, and not for the counts.", "The d shell of Sr is wide enough to take in part of the neighbours' states, so its weight in the filled states can be too high.", "The remaining notes are on the crystal's structure and ground state.", "The gap in r²SCAN is typically 20 to 30% too narrow, by our tests."], "caution": "Some of these results are doubtful; see the notes after them.", "structure": {"cell": {"a": 5.011, "b": 6.572, "c": 9.711}, "sites": [["Sr", "2a", 0, 0, 0], ["Sr", "4f", 0, 0.5, 0.188], ["B", "4g", 0.4686, 0.2622, 0], ["O", "4g", 0.265, 0.6856, 0], ["O", "8h", 0.167, 0.7261, 0.377]], "relaxed_in": "r²SCAN", "starting_structure": "a guess, made by putting other elements into another crystal's structure, and relaxing or resizing it with learned potentials"}, "values": {"filled_shells": {"B 2p": {"electrons_per_atom": 1.0, "centre_eV": -3.94, "lower_mark_eV": -4.4, "upper_mark_eV": -3.0}, "O 2p": {"electrons_per_atom": 5.1, "centre_eV": -2.27, "lower_mark_eV": -4.8, "upper_mark_eV": -0.5}}, "shares_within_0.3_eV_of_the_valence_band_top_percent": {"O 2p": 95, "Sr 4d": 3, "the rest": 2}, "shares_within_0.3_eV_of_the_conduction_band_bottom_percent": {"Sr 4d": 21, "O 2p": 3, "the rest": 76}, "shares_of_the_highest_filled_state_percent": {"O 2p": 98, "the rest": 2}, "shares_of_the_lowest_empty_state_percent": {"Sr 4d": 18, "O 2p": 1, "the rest": 81}}, "ground_state": {"method": "r²SCAN", "program": "our DFT code", "energy_above_hull_meV_per_atom": 59, "magnetic_order": "none"}, "notes_on_the_results": {"notes": ["The rest of the states lies in shells that aren't named, such as most elements' outer s, or in no orbital, as between the atoms. At the conduction-band bottom it is so large that the named shells are a poor description. Most metals' empty p shells aren't projected on, so their neighbours' counts and shares take in part of that weight.", "The remaining notes are on the crystal's structure and ground state.", "The crystal lies 59 meV per atom above another structure of this formula, a measured one (COD 1100067) in space group R-3c."]}, "run_times": {"this_property": ["Our DFT code, r²SCAN single point with density of states, 2 runs (22 atoms, 60 k-points, 594-point k-mesh for the density of states): 25 to 28 s each on 16 vCPUs (AMD EPYC).", "Of these, the runs added for the analysis of the shells (methods run: r²SCAN) used 7.5 vCPU-minutes.", "Of these, the runs added for the analysis of the band edges (methods run: r²SCAN) used 6.7 vCPU-minutes.", "A calculation may also rest on runs that weren't added for it."]}}